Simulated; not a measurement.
{"formula": "LiAl5Se8", "space_group": "P-42m", "property": "Bader charges", "method": {"name": "r²SCAN+rVV10, with Bader's analysis of the density", "program": "our DFT code", "known_error": "In our tests on over 100 crystals, our DFT code's and VASP's mean charges of an element differed by 0.01 e in the median, and by about 0.3 e at most, in perchlorates, where our DFT code's match a calculation with all the electrons."}, "notes": ["A Bader charge is not an oxidation state: in a salt it's usually smaller, and in an alloy it also counts how the atoms share the space.", "Our own script averages the atoms' charges, and gives any maximum of the density on a bond between two like atoms of a non-metal or metalloid to those atoms.", "The remaining notes are on the crystal's structure and ground state.", "The gap in r²SCAN+rVV10 is typically 20 to 30% too narrow, by our tests."], "structure": {"cell": {"a": 5.43, "c": 11.436}, "sites": [["Li", "1a", 0, 0, 0], ["Al", "1b", 0.5, 0.5, 0.5], ["Al", "4m", 0, 0.5, 0.2524], ["Se", "4n", 0.237, 0.237, 0.3864], ["Se", "4n", 0.2601, 0.2601, 0.8668]], "relaxed_in": "r²SCAN+rVV10", "starting_structure": "a calculated one, made by putting other elements into a structure from the Materials Project or the Crystallography Open Database and relaxing it with the learned potential PET-OMat"}, "values": {"mean_charges_e": {"Li": 0.88, "Al": 2.22, "Se": -1.5}, "mean_basin_volumes_Å3": {"Li": 3.7, "Al": 6.4, "Se": 37.7}}, "ground_state": {"method": "r²SCAN+rVV10", "program": "our DFT code", "energy_above_hull_meV_per_atom": 12, "magnetic_order": "none"}, "run_times": {"this_property": ["Our DFT code, r²SCAN+rVV10 single point with Bader charges (14 atoms, 128 k-points): 49 s on 4 vCPUs (Intel Xeon)."]}}